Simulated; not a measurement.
{"step": "TaI5* → TaI4* + I*", "covered_by": "Al*, 24 in the cell, or 17.2 a nm²", "face": "Al₃Ta(110)", "about": "Part of a network of reactions for the thermal atomic layer deposition of Al3Ta on itself. The slab was cut from the crystal at rev-vdW-DF2's lattice (a = 3.846, c = 8.550 Å), and is 8.1 Å thick, with its lowest 57% of atoms held and Al outermost. In rev-vdW-DF2 it had the lowest surface energy of 23 endings of 9 low-index faces that aren't polar, each in its smallest cell, at chemical potentials midway between those of the film's equilibria with its two neighbouring solids. In rev-vdW-DF2's tests of this slab with Cl, CO and an adatom, a finer k-mesh than the energies' moved an energy of adsorption by up to 0.01 eV (0.7%), a wider cell (where the site was the same) by 0.01 eV (0.6%), and more held layers by 0.04 eV (2.3%), where the percentages are of those energies' mean size.", "method": "Plane-wave PAW DFT in our DFT code. rev-vdW-DF2 made the structures and vibrations, from starts that learned potentials proposed, and r²SCAN+rVV10, optB88-vdW and RPBE are single points on those structures. optB88-vdW is close kin to rev-vdW-DF2, so their agreement shows little. RPBE has no dispersion, so it binds large fragments too weakly, to the slab and to each other. A star marks what is adsorbed. Energies are electronic, with no zero-point energy unless they say so. PET-MAD ran with D3 dispersion. The slab is Al66Ta18, with its lowest 48 atoms held, in a cell of 1.40 nm² by 30 Å, with a dipole correction. Its k-mesh is 2×2 shifted for structures and 3×3 for energies, which are extrapolated from a Gaussian smearing of 0.2 eV. Each energy had a search for lower electronic states. rev-vdW-DF2's also tested for a magnet, and the other methods have spin only where it found one. In a bond or a structure the slab's atoms are marked (s) and the layer's (l), and z is from the slab's highest atom under the layer alone. Atoms count as bonded within 1.22 times the sum of their covalent radii plus 0.1 Å, and hollows of different stacking aren't told apart. Wavenumbers are with the slab held still, so by the reduced mass the stretch of a bond to one of its atoms is too low, by up to about half where that atom is much the lighter. The layer is held still too, so the stretch of a heavy atom's bond to one of its light atoms can be several times too low. The layer serves as the surface. Its atoms stay near their places in the lowest arrangement found in which all touch the slab, and none of the slab's moves by over about 1.8 Å. Each energy is taken against that layer alone. Whatever the equation names is added to the whole layer. Whether such a layer would form, or last at a process's temperature, isn't tested here. Each reactant and product is at its lowest found, in a cell of its own with the whole layer.", "the_layer_alone_in_rev-vdW-DF2": {"copies_by_their_bonds": {"Al to 1 Al": 12, "Al to 5 Al": 6, "Al to 4 Al and 1 Ta": 6}, "contacts_of_bonding_length_between_copies": {"Al–Al": 72}}, "search": "The learned potential PET-MAD began 18 scans and 40 guesses with the bonds half made, and refined the lowest. DFT tried 3 of its lowest paths, and a lower one may exist. Moves between sites are taken to be faster than the step.", "known_errors": ["Against 15 barriers of small molecules on Ru, Rh, Ir and NiAl, derived from measurements (three are those of functionals that match molecular beams, one of them RPBE), the mean absolute error was 0.41 eV (46% of the mean size) in rev-vdW-DF2, 0.50 (55%) in r²SCAN+rVV10, 0.35 (39%) in optB88-vdW and 0.16 (18%) in RPBE. On average rev-vdW-DF2 put the 7 from the gas 0.56 eV (77%) too low, the 5 splittings on the surface 0.29 eV (31%) too low and the 3 recombinations 0.28 eV (22%) too high. In rev-vdW-DF2, 29 differences between them of over 0.2 eV (0.87 on average) were 58% off, and 86% had the right sign. So rev-vdW-DF2 missed our pass mark (0.2 eV and 25%, with differences under 50% off and 85% right in sign). RPBE met it. Trends between faces are barely tested. No measured case had a halogen, a precursor or a large ligand, or was on Mo or a silicide.", "In all 26 whole reactions that were checked against tabulated enthalpies (of metal halides, carbonyls and RuO₄), all four methods put the way from the gaseous precursor to the film too far uphill, by a mean 1.6 to 1.9 eV a molecule (47% to 57% of the mean size). Their spread doesn't show this error, and how it's shared among the steps is unknown.", "That check is of clean faces. Among spectators only two values were checked, water's binding among O on Ru and CO's barrier to burning among O on Rh (with 0.44 of a layer, against the measured 0.5), and the mean absolute error was 0.18 eV (20% of the mean size) in rev-vdW-DF2, 0.33 (37%) in r²SCAN+rVV10, 0.18 (21%) in optB88-vdW and 0.27 (30%) in RPBE. These are too few for a pass.", "A lower arrangement may exist. A fragment that is no step's reactant has seldom had such a start.", "Of 161 random states and tops on covered faces, a search twice as long from another seed found one lower by over 0.1 eV for 29 (18%), by 1.12 eV at most, and only a higher one for 25. It found one for 1 of the 2 that had none.", "In 14 random cases with no spin in the narrower cells, VASP's r²SCAN+rVV10 gave the saddles' heights over their two ends within 0.008 eV of this program's on average (1.0% of their mean size), and 0.04 eV at worst."], "outcome": "The top is a saddle that was converged on DFT's forces, with a negative curvature along its mode. DFT relaxations from its two sides gave the structures before and after it. Those could stop at 0.05 eV/Å, so either may be a shelf and no true minimum.", "top_above_the_reactants_eV": {"covered": {"rev-vdW-DF2": 0.17, "r²SCAN+rVV10": -0.03, "optB88-vdW": 0.24, "RPBE": 0.12, "range": "0.27 eV, 193% of their mean size (0.27 eV without RPBE)"}, "clean": {"rev-vdW-DF2": 0.12, "r²SCAN+rVV10": 0.36, "optB88-vdW": 0.17, "RPBE": 0.27}}, "top_above_the_free_molecule_eV": {"covered": {"rev-vdW-DF2": -2.0, "r²SCAN+rVV10": -2.03, "optB88-vdW": -2.1, "RPBE": -0.33, "range": "1.77 eV, 110% of their mean size (0.10 eV without RPBE)", "signs": "agree"}, "clean": {"rev-vdW-DF2": -2.57, "r²SCAN+rVV10": -2.53, "optB88-vdW": -2.49, "RPBE": -0.83}}, "rise_of_the_top_from_the_clean_face_eV": {"rev-vdW-DF2": 0.56, "r²SCAN+rVV10": 0.49, "optB88-vdW": 0.39, "RPBE": 0.5, "range": "0.17 eV, 35% of their mean size (0.17 eV without RPBE)", "signs": "agree"}, "rates": {"about": "By transition-state theory, at kT/h over the highest in free energy of the top and the two sides, with no tunnelling, diffusion or count of equivalent paths. Where two fragments meet, a constant is per site, and is to be multiplied by both coverages. The adsorbate's atoms vibrate harmonically on a rigid slab, with imaginary modes and those under 50 cm⁻¹ raised to that, which understates the entropy of what is loosely bound. They leave out the layer's own vibrations and the entropy of its arrangements. The products apart have no energy here, so no rise to them is counted.", "°C": [200, 300, 400], "forward": {"rev-vdW-DF2_zero_point_change_to_the_top_eV": 0.0, "rev-vdW-DF2_prefactor_over_the_top_at_300_°C_per_s": "1.8e+12", "log10_rate_constant_per_s": {"rev-vdW-DF2": [10.4, 10.8, 11.0], "r²SCAN+rVV10": [12.6, 12.6, 12.5], "optB88-vdW": [9.8, 10.2, 10.5], "RPBE": [11.0, 11.2, 11.4], "range": [2.8, 2.4, 2.0], "range_without_RPBE": [2.8, 2.4, 2.0]}}, "from_the_gas": {"about": "Of an ideal gas that is trapped at every collision, and then either leaves or takes this step, on 15 sites a nm².", "collisions_per_site_and_s_at_10_Pa": [2800.0, 2600.0, 2400.0], "log10_chance_per_collision": {"rev-vdW-DF2": [0.0, 0.0, 0.0], "r²SCAN+rVV10": [0.0, 0.0, 0.0], "optB88-vdW": [0.0, 0.0, 0.0], "RPBE": [-2.5, -2.9, -3.1], "range": [2.5, 2.9, 3.1], "range_without_RPBE": [0.0, 0.0, 0.0]}}}, "in_rev-vdW-DF2": {"apart": {"TaI5*": "Ta to 2 Al; I to 2 Al (×3)", "I*": "I to 2 Al"}, "along_the_path": {"before": {"eV_against_the_top_on_the_structures_mesh": -0.19, "parting_Ta1–I2_Å": 3.03, "bonded": "Ta to 2 Al; I to 2 Al (×3)"}, "top": {"eV_against_the_top_on_the_structures_mesh": 0.0, "parting_Ta1–I2_Å": 3.77, "bonded": "Ta to 2 Al; I to 2 Al (×3); I to 1 Al"}, "after": {"eV_against_the_top_on_the_structures_mesh": -0.07, "parting_Ta1–I2_Å": 4.84, "bonded": "Ta to 2 Al; I to 2 Al (×2); I to 1 Al (×2)"}}, "at_the_top": {"bonds_to_the_slab_Å": {"Ta1–Al(l)": [2.7, 2.72], "I2–Al(l)": [2.74, 2.75], "I3–Al(l)": [3.2], "I4–Al(l)": [3.11, 3.17], "I5–Al(l)": [2.82, 3.12]}, "own_bonds_Å": {"Ta1–I3": 2.66, "Ta1–I4": 2.87, "Ta1–I5": 2.95, "Ta1–I6": 2.74}, "bader_charge_e": -1.95, "bader_charges_e": {"Ta1": 0.65, "I2": -0.7, "I3": -0.43, "I4": -0.49, "I5": -0.55, "I6": -0.44}, "work_function_eV": {"the_layer_alone": 4.35, "with_it": 4.75}, "wavenumbers_cm-1": "19i 19 22 25 34 52 56 59 65 67 73 90 92 107 112 127 172 183", "structure_Å": "Ta1 0.00 0.00 5.15; I2 0.07 -3.76 4.87; I3 0.44 2.60 5.52; I4 2.71 -0.75 5.74; I5 -2.90 0.53 5.24; I6 -0.54 -1.13 7.58; Al(l) -1.20 -0.27 2.74; Al(l) 1.50 -0.35 2.90; Al(l) 1.61 -4.49 2.71; Al(l) -1.45 -4.45 2.71; Al(l) 1.50 3.98 2.84; Al(l) 4.20 -0.30 2.98; Al(l) -4.08 -0.14 2.77"}}, "notes": ["Where a top lies below the reactants or the products, the barrier is only the rise to the higher of those."], "doubts": ["Some of these results are doubtful; see the notes after them."], "notes_on_the_results": {"doubts": ["TaI5* moves distant atoms of the slab or the layer by up to 0.52 Å, so its energy may include a change of the face itself.", "In rev-vdW-DF2 1 of 5 starts of TaI5* on the clean face didn't stay as they were. The lowest of those became TaI4* + I*, 1.18 eV below the given state, which may be short-lived."]}, "run_times": ["a search for a fragment's layers with the learned potential PET-MAD (114 atoms): 2,377 s on 16 vCPUs (AMD EPYC).", "anneals by molecular dynamics, and relaxations with a learned potential, and not DFT (108 atoms): 143 s on one shared H100.", "relaxations with a learned potential, and not DFT (108 atoms): 1 s on one shared H100.", "rev-vdW-DF2 relaxation of a slab in our DFT code, 2 runs (108 atoms): 69 to 164 s each on 16 vCPUs (AMD EPYC, Intel Xeon).", "rev-vdW-DF2 single point on a slab in our DFT code, with a search for lower electronic states, 4 runs (108 to 114 atoms): 59 to 1,167 s each on 16 vCPUs (AMD EPYC, Intel Xeon).", "a search for a fragment's poses with the learned potential PET-MAD (114 atoms): 890 s on 16 vCPUs (AMD EPYC).", "a search for a step's saddles with the learned potential PET-MAD (114 atoms): 1,362 s on 16 vCPUs (AMD EPYC).", "rev-vdW-DF2 search for a saddle and its ends in our DFT code, with the learned potential PET-MAD choosing the steps (114 atoms): 1,033 s on 16 vCPUs (AMD EPYC).", "r²SCAN+rVV10 single point on a slab in our DFT code, with a search for lower electronic states, 2 runs (108 to 114 atoms): 368 to 503 s each on 16 vCPUs (Intel Xeon).", "optB88-vdW single point on a slab in our DFT code, with a search for lower electronic states, 2 runs (108 to 114 atoms): 53 to 181 s each on 16 vCPUs (AMD EPYC, Intel Xeon).", "RPBE single point on a slab in our DFT code, with a search for lower electronic states, 2 runs (108 to 114 atoms): 61 to 156 s each on 16 vCPUs (Intel Xeon).", "rev-vdW-DF2 force constants of an adsorbate by finite differences in our DFT code (114 atoms): 1,212 s on 16 vCPUs (Intel Xeon)."]}